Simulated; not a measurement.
{"formula": "Sc2TiB6", "space_group": "P6/mmm", "property": "plasma frequency and Fermi velocity", "method": {"name": "r²SCAN", "program": "The DFT code and BoltzTraP2 26.3.1", "known_error": "In our tests on 28 metals, its plasma frequencies missed the measured ones by 13% in the median and were mostly too high, most of all in the magnets Fe and FeSn, at 1.7 and 2.6 times the measured."}, "notes": ["BoltzTraP2 interpolated the bands from 1220 irreducible k-points. The sums over the Fermi surface are at 300 K, without spin–orbit coupling. The plasma frequency is Drude's, unscreened. All electrons are taken to have one mean free path λ, which isn't calculated. Correlations that make electrons heavier are left out."], "structure": {"cell": {"a": 5.375, "c": 3.419}, "sites": [["Sc", "2c", "1/3", "2/3", 0], ["Ti", "1a", 0, 0, 0], ["B", "6k", 0.3283, 0, 0.5]], "relaxed_in": "r²SCAN", "starting_structure": "a calculated one from the Alexandria database"}, "values": {"plasma_frequency_eV": 4.81, "rms_fermi_velocity_1e5_m_per_s": 5.52, "resistivity_times_mean_free_path_1e-16_ohm_m2": 12.2, "lowest_plasma_frequency_eV": 4.22, "highest_plasma_frequency_eV": 5.08, "resistivity_times_mean_free_path_along_best_axis_1e-16_ohm_m2": 10.9, "resistivity_times_mean_free_path_along_worst_axis_1e-16_ohm_m2": 16.4}, "ground_state": {"method": "r²SCAN", "program": "dft", "energy_above_hull_meV_per_atom": 16, "magnetic_order": "none"}, "notes_on_the_results": {"notes": ["The plasma frequency is 5.08 eV in the ab plane and 4.22 along c, with a root mean square of 4.81. On their own k-mesh, these sums have 0.28 states per eV and atom at the Fermi level.", "The resistivity times λ is 10.9 × 10⁻¹⁶ Ω m² in the ab plane and 16.4 along c, with a harmonic mean of 12.2."]}, "run_times": {"this_property": ["r²SCAN single point with band energies, 2 runs (9 atoms, 768 k-points): 9 s (bands at 96 k-points) and 10 s (bands at 190 k-points) on 4 vCPUs (AMD EPYC).", "r²SCAN single point with band energies, 5 runs (9 atoms, 768 k-points): from 5 s (bands at 462 k-points) to 12 s (bands at 1,220 k-points) on 16 vCPUs (AMD EPYC), summing to 33 s.", "BoltzTraP2, band interpolation and Boltzmann transport, 4 runs (9 atoms, 3 bands): from 7 s (190 irreducible k-points) to 15 s (1,220 irreducible k-points) on 4 vCPUs (Intel Xeon), summing to 40 s.", "Together these used 13 vCPU-minutes."]}}